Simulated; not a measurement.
{"formula": "Li2Pt3B", "space_group": "P4_332", "property": "sound speeds, the Debye temperature, and rough estimates of the thermal conductivity", "method": {"name": "Christoffel's equation for sound, starting from the crystal as relaxed in rev-vdW-DF2", "program": "VASP 6.6.1", "in_general": "The elastic constants, from strained cells in the ground state's own method, give the speeds and the Debye temperature. Cahill's model gives the conductivity of a glass, and Slack's formula a rough one for the crystal, with no scattering calculated and the anharmonicity guessed from Poisson's ratio. In our test on 51 measured crystals, with r²SCAN's elastic constants, Slack's was typically off by a factor of 2.6, either way. The ground state's own program gives the stresses. Our own scripts fit the elastic constants to them, and apply the published formulas."}, "structure": {"cell": {"a": 6.806}, "sites": [["Li", "8c", 0.4464, 0.4464, 0.4464], ["Pt", "12d", 0.125, 0.6891, 0.5609], ["B", "4a", 0.125, 0.125, 0.125]], "relaxed_in": "rev-vdW-DF2", "starting_structure": "a measured one from the Crystallography Open Database"}, "values": {"longitudinal_sound_speed_of_a_polycrystal_in_km/s": null, "shear_sound_speed_of_a_polycrystal_in_km/s": null, "Debye_mean_of_the_sound_speeds_in_km/s": null, "highest_sound_speed_in_any_direction_in_km/s": null, "lowest_sound_speed_in_any_direction_in_km/s": null, "acoustic_impedance_of_a_polycrystal_in_MRayl": null, "Debye_temperature_from_the_elastic_constants_in_K": null, "least_lattice_thermal_conductivity_at_300_K_by_Cahill's_model_in_W/(m_K)": null, "lattice_thermal_conductivity_at_300_K_by_Slack's_formula_in_W/(m_K)": null}, "notes_on_the_results": {"notes": ["Sound, from the elastic constants by VASP's rev-vdW-DF2: not settled. Two cells with opposite strains lie on average 6.53 meV per atom lower than they would if their stress were linear in the strain, so the stresses give no reliable elastic constants. That happens where a strain of that size tips the atoms towards another arrangement."]}, "run_times": {"this_calculation": ["The learned potential PET-OMat, finite-difference Hessian to precondition DFT's relaxation, 3 runs (24 atoms): 11 to 12 s each on 4 vCPUs, summing to 35 s.", "VASP, rev-vdW-DF2 relaxation in a fixed cell for the elastic constants, 3 runs (24 atoms, 9×9×9 k-mesh): from 4.8 min (2 steps) to 91 min (10 steps) on 32 vCPUs (AMD EPYC), summing to 3.0 h.", "VASP, rev-vdW-DF2 single point for the elastic constants (24 atoms, 9×9×9 k-mesh): 2.5 min on 32 vCPUs (Intel Xeon).", "Together these used 99 vCPU-hours."]}}